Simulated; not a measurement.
{"formula": "Nb2TeSe8", "space_group": "I422", "property": "band gap", "method": {"name": "HSE06, without phonons or spin–orbit coupling, but for the values that name the coupling", "program": "dft", "known_error": "In our tests HSE06 closed several narrow gaps, of up to 0.3 eV, and an optical one of 0.75 eV. A zero can also be false where the real crystal has a lower symmetry."}, "notes": ["The calculation keeps the crystal's symmetry, so it could miss a gap that needs orbitals or charges to order, or atoms to pair."], "caution": "The crystal's structure or ground state is in some doubt; see the notes after the results.", "structure": {"cell": {"a": 9.5, "c": 12.805}, "sites": [["Nb", "4c", 0, 0.5, 0], ["Nb", "4d", 0, 0.5, 0.25], ["Te", "4e", 0, 0, 0.1062], ["Se", "16k", 0.0463, 0.2824, 0.369], ["Se", "16k", 0.1214, 0.3101, 0.8811]], "relaxed_in": "r²SCAN+rVV10", "starting_structure": "a guess, made by putting other elements into another crystal's structure, and relaxing or resizing it with learned potentials"}, "values": {"band_gap_eV": 0.0, "band_gap_with_spin_orbit_eV": 0.0}, "ground_state": {"method": "r²SCAN+rVV10", "program": "dft", "energy_above_hull_meV_per_atom": 3, "band_gap_eV": 0.0, "band_gap_with_spin_orbit_eV": 0.0, "magnetic_order": "none"}, "notes_on_the_results": {"notes": ["The valence and conduction bands overlap, by at least 0.08 eV.", "When HSE06 is made self-consistent with spin–orbit coupling, any gap is still under 0.05 eV.", "The remaining notes are on the crystal's structure and ground state.", "The ground state's bands, in r²SCAN+rVV10, touch or overlap only slightly, and that functional can close a real gap.", "Spin–orbit coupling takes the ground state's density of states at the Fermi level from 0.11 to 0.14 per eV per atom."]}, "run_times": {"this_property": ["HSE06 single point with band energies (22 atoms, 3×3×3 k-mesh, bands at 11 k-points): 93 s on 32 vCPUs (AMD EPYC).", "HSE06 single point (22 atoms, 3×3×3 k-mesh): 52 s on 16 vCPUs (AMD EPYC).", "HSE06+SOC single point with band energies (22 atoms, 3×3×3 k-mesh, bands at 2 k-points): 25 min on 8 vCPUs (AMD EPYC).", "Together these used 4.4 vCPU-hours."]}}